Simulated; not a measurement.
{"formula": "ZnGa2S4", "space_group": "I-4", "property": "relaxed structure and ground state", "method": {"name": "r²SCANh", "program": "dft", "in_general": "The crystal is relaxed with density functional theory in a plane-wave PAW code, using r²SCANh, a hybrid of r²SCAN with a tenth of exact exchange, with spin. DFT starts from a learned potential's guess (PET-MAD or PET-OMat) where that lies near the starting structure, and from the starting structure too where the guess goes far. A few collinear magnetic orders are tried wherever a moment survives, and the relaxation keeps the starting symmetry unless such an order lowers it. All this is at 0 K, for perfectly ordered crystals, without zero-point energy, spin–orbit coupling, a Hubbard U or long-range dispersion forces. Here r²SCAN relaxes each crystal first and searches its magnetic orders. r²SCANh then relaxes it again on a coarser k-mesh, and its energy is corrected to the usual mesh by the change that r²SCAN shows between the two. That leaves an error of about 2 meV per atom in an insulator, and up to 20 in a metal. Where both functionals give a crystal no moments and a gap of over 0.15 eV, and r²SCAN shows that the coarser mesh displaces its structure, that is corrected in the same way."}, "structure": {"cell": {"a": 5.311, "c": 10.385}, "sites": [["Zn", "2a", 0, 0, 0], ["Ga", "2b", 0, 0, 0.5], ["Ga", "2c", 0, 0.5, 0.25], ["S", "8g", 0.2412, 0.2491, 0.63]], "relaxed_in": "r²SCANh", "starting_structure": "a calculated one from the Materials Project", "before_relaxation": {"space_group": "I-4", "cell": {"a": 5.309, "c": 10.415}, "sites": [["Zn", "2a", 0, 0, 0], ["Ga", "2b", 0, 0, 0.5], ["Ga", "2c", 0, 0.5, 0.25], ["S", "8g", 0.2409, 0.2506, 0.6301]]}}, "values": {"volume_Å3_per_atom": 20.92, "density_g_per_cm3": 3.78, "formation_energy_eV_per_atom": -0.926, "band_gap_eV": 3.59, "least_direct_gap_eV": 3.59, "magnetic_order": "none"}, "notes_on_the_results": {"notes": ["Relaxed ZnGa₂S₄: space group I-4, 7 atoms in the primitive cell, 20.92 Å³ per atom, 3.78 g/cm³", "Neighbours: Zn has 4 S at 2.34 Å [ZnS₄ tetrahedron]. Ga1 has 4 S at 2.28 Å [GaS₄ tetrahedron]. Ga2 has 4 S at 2.28 Å [GaS₄ tetrahedron, angles 107 to 114°]. S has 2 Ga at 2.28 Å and 1 Zn at 2.34 Å. The shortest Zn–Ga distance is 3.71 Å and Ga–Ga 3.71 Å.", "Formation energy: −0.926 eV per atom, from hcp Zn (space group P6_3/mmc), α-Ga (space group Cmce) and orthorhombic S₈ (space group Fddd).", "Magnetism: no moments.", "r²SCAN had relaxed the crystal to 20.95 Å³ per atom.", "Band gap (r²SCANh): 3.59 eV, direct, at Γ. On this structure r²SCAN's gap is 2.95 eV, and direct."]}, "run_times": {"this_calculation": ["r²SCAN single point, 4 runs (7 atoms): from 3 s (32 k-points) to 10 s (245 k-points) on 4 vCPUs (AMD EPYC), summing to 28 s.", "r²SCAN relaxation (7 atoms, 75 k-points, 3 steps): 9 s on 4 vCPUs (AMD EPYC).", "r²SCANh relaxation (7 atoms, 32 k-points, 3 steps): 14 s on 16 vCPUs (Intel Xeon).", "r²SCAN single point with band energies, 3 runs (7 atoms, 75 k-points): from 4 s (bands at 15 k-points) to 9 s (bands at 80 k-points) on 4 vCPUs (AMD EPYC), summing to 18 s.", "r²SCANh single point with band energies (7 atoms, 75 k-points, bands at 3 k-points): 32 s on 16 vCPUs (AMD EPYC).", "Together these used 16 vCPU-minutes."]}}